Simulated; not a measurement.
{"formula": "Cs3ErSc2Te6", "space_group": "C2/m", "property": "band gap", "method": {"name": "HSE06, without phonons or spin–orbit coupling, but for the values that name the coupling", "program": "our DFT code", "known_error": "In our tests on six semiconductors with 4f electrons in the core, HSE06's gap was narrower than the measured one, mostly an edge of absorption, by 0.35 eV on average and by up to 0.6."}, "notes": ["Real 4f levels can lie within the gap, and absorb light below it.", "Coordinates of k are in the reciprocal axes of the conventional cell.", "The remaining notes are on the crystal's structure and ground state.", "Er is calculated as trivalent, with its 4f electrons held in the core, so their moment and levels are left out. Its PAW file is pslibrary's, regenerated with an added f projector that was set by agreement with VASP.", "The ground state's values with spin–orbit coupling are our DFT code's without it, plus the changes that VASP finds in r²SCAN, since our DFT code can't add it with our PAW files that hold 4f electrons in the core."], "caution": "The crystal's structure or ground state is in some doubt; see the notes after the results.", "values": {"band_gap_eV": 1.65, "gap_type": "indirect", "valence_top_at": "Γ", "conduction_bottom_at": "zone-boundary point k = (0, 1, 0)", "least_direct_gap_eV": 2.28, "least_direct_gap_at": "Γ", "band_gap_with_spin_orbit_eV": 1.36, "least_direct_gap_with_spin_orbit_eV": 1.99}, "structure": {"cell": {"a": 7.56, "b": 13.093, "c": 9.162, "beta": 105.97}, "sites": [["Cs", "2a", 0, 0, 0], ["Cs", "4g", 0, 0.3368, 0], ["Er", "2d", 0, 0.5, 0.5], ["Sc", "4h", 0, 0.167, 0.5], ["Te", "4i", 0.2188, 0, 0.6835], ["Te", "8j", 0.2328, 0.3289, 0.6851]], "relaxed_in": "r²SCAN+rVV10", "starting_structure": "a calculated one from the Alexandria database"}, "ground_state": {"method": "r²SCAN+rVV10", "program": "our DFT code", "energy_above_hull_meV_per_atom": 4, "band_gap_eV": 1.21, "band_gap_with_spin_orbit_eV": 0.92, "magnetic_order_without_4f_moments": "none"}, "notes_on_the_results": {"notes": ["The gap with spin–orbit coupling is HSE06's, less the 0.29 eV that the coupling takes from the gap in VASP's r²SCAN on this structure. That is only an estimate, and may be too wide, since VASP's band edges weren't searched for. The least direct gap with it is estimated in the same way. The coupling can't be added in our DFT code, since our PAW files with 4f electrons in the core are only scalar-relativistic.", "The remaining notes are on the crystal's structure and ground state.", "The ground state's band edges weren't searched for again with spin–orbit coupling, so its gap with that may be too wide."]}, "run_times": {"this_property": ["Our DFT code, HSE06 single point with band energies (12 atoms, 36 k-points, bands at 6 k-points): 4.1 min on 32 vCPUs (Intel Xeon)."]}}